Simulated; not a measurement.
{"formula": "Ru2Ge3", "space_group": "P-4c2", "property": "band gap under pressure", "method": {"name": "r²SCAN, from cells of slightly less and more volume with the shape and atoms relaxed, at 0 K", "program": "dft", "known_error": "In our tests of r²SCAN on nine mostly stiff crystals without moments, the gap's dE/d ln V was on average 1.0 eV from the measured one and its dE/dP 7 meV per GPa, though a soft crystal's error per GPa can be many times that."}, "notes": ["The remaining notes are on the crystal's structure and ground state.", "A real form can lie above another if it is made at high pressure or temperature. DFT can also misrank two forms, as r²SCAN puts rutile above anatase, and hcp Co above bcc.", "In an intermetallic compound, boride, carbide or silicide of a transition metal, the gap in r²SCAN can be too wide as well as too narrow."], "caution": "Some of these results are doubtful; see the notes after them.", "values": {"gap_slope_with_pressure_meV_per_GPa": -6.4, "gap_slope_with_log_volume_eV": 1.14, "least_direct_gap_slope_with_log_volume_eV": 1.14, "hydrostatic_bulk_modulus_GPa": 177}, "structure": {"cell": {"a": 5.736, "c": 9.278}, "sites": [["Ru", "2a", 0, 0, 0.25], ["Ru", "2d", 0.5, 0.5, 0], ["Ru", "4i", 0, 0.5, 0.1233], ["Ge", "4e", 0.3265, 0.3265, 0.25], ["Ge", "8j", 0.1517, 0.2823, 0.9143]], "relaxed_in": "r²SCAN", "starting_structure": "a calculated one from the Materials Project"}, "ground_state": {"method": "r²SCAN", "program": "dft", "energy_above_hull_meV_per_atom": 6, "band_gap_eV": 0.46, "magnetic_order": "none"}, "notes_on_the_results": {"notes": ["With 2% less and more volume (steps of 0.02 in ln V), and the shape and atoms relaxed, the pressure changes by +3.72 and −3.36 GPa, which is a bulk modulus of 177 GPa. Each 1% of volume changes a by 0.29% and c by 0.42%.", "The r²SCAN gap changes by −22 meV when squeezed and by +24 meV when stretched, so dE/d ln V is 1.14 eV and dE/dP is −6.4 meV per GPa.", "The gap stays direct, so the least direct gap has nearly the same slope.", "Its elastic constants didn't settle whether the structure is mechanically stable, and these results are for it with its symmetry kept.", "The remaining notes are on the crystal's structure and ground state.", "The crystal lies 6 meV per atom above another structure of this formula, one from the Materials Project in space group Pbcn."]}, "run_times": {"this_property": ["r²SCAN relaxation in a fixed cell, 5 runs (20 atoms, 128 k-points): from 20 s to 53 s (both of those: 2 steps) on 16 vCPUs, summing to 3.4 min.", "r²SCAN single point with band energies, 2 runs (20 atoms, 72 k-points, bands at 15 k-points): 96 s to 1.8 min each on 4 vCPUs (AMD EPYC).", "r²SCAN single point with band energies (20 atoms, 72 k-points, bands at 46 k-points): 37 s on 16 vCPUs (Intel Xeon).", "Together these used 78 vCPU-minutes."]}}